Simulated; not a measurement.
{"formula": "AlTa7N8", "space_group": "Fm-3m", "property": "electron–phonon coupling and superconductivity", "method": {"name": "An attempt at harmonic phonons and their coupling to the electrons by linear response in PBEsol, with spin–orbit coupling", "program": "dft", "known_error": "In our tests on 11 heavy superconductors it gave 0.4 to 3.4 times the measured transition temperatures, and typically 0.8 times."}, "notes": ["The second relaxation has no spin–orbit coupling.", "It's in PBEsol since the DFT code's linear response in r²SCAN doesn't take spin–orbit coupling."], "values": {"electron_phonon_coupling_lambda": null, "superconducting_temperature_K": null}, "structure": {"cell": {"a": 8.722}, "sites": [["Al", "4a", 0, 0, 0], ["Ta", "4b", 0.5, 0.5, 0.5], ["Ta", "24d", 0, 0.25, 0.25], ["N", "8c", 0.25, 0.25, 0.25], ["N", "24e", 0.2285, 0, 0]], "relaxed_in": "r²SCAN", "starting_structure": "an ordered model of a disordered alloy, made by putting other elements into a structure from the Materials Project or the Crystallography Open Database and relaxing it with the learned potential PET-OMat"}, "ground_state": {"method": "r²SCAN", "program": "dft", "energy_above_hull_meV_per_atom": 373, "magnetic_order": "none"}, "notes_on_the_results": {"notes": ["No value is given. In PBEsol it has an imaginary harmonic phonon, of 16.6i meV at Γ. The crystal may distort, or be held by its atoms' own motion, or the functional may be wrong. Over the three modes of that frequency, N has 58% of the atoms' mean square displacement and Ta 41%. Of the mean square motion between N and its nearest neighbours (Ta and Al), 2% is along the bonds and the rest across them. The run stops at the first phonon past about 2.5i meV, so any that it hadn't reached may be more strongly imaginary. For the linear response, the crystal was first relaxed again in PBEsol, where its volume is 1.3% smaller."]}, "run_times": {"this_property": ["PBEsol single point, 2 runs (16 atoms): 6 s (4×4×4 k-mesh) and 8 s (8×8×8 k-mesh) on 4 vCPUs (AMD EPYC).", "PBEsol relaxation (16 atoms, 6×6×6 k-mesh, 6 steps): 9 s on 4 vCPUs (AMD EPYC).", "PBEsol relaxation (16 atoms, 8×8×8 k-mesh, 4 steps): 7 s on 16 vCPUs (AMD EPYC).", "PBEsol+SOC DFPT electron–phonon coupling with its ground state, Boltzmann resistivity and Eliashberg equations, stopped early after an imaginary phonon (16 atoms, 6×6×6 k-mesh, 2×2×2 q-mesh): 3.8 min on 60 vCPUs (Intel Xeon).", "Together these used 3.8 vCPU-hours."]}}